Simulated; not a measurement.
{"formula": "Ba9Pt2Au4", "space_group": "P-3c1", "property": "Bader charges", "method": {"name": "r²SCAN, with Bader's analysis of the density", "program": "our DFT code", "known_error": "In our tests on over 100 crystals, our DFT code's and VASP's mean charges of an element differed by 0.01 e in the median, and by about 0.3 e at most, in perchlorates, where our DFT code's match a calculation with all the electrons."}, "notes": ["A Bader charge is not an oxidation state: in a salt it's usually smaller, and in an alloy it also counts how the atoms share the space.", "Our own script averages the atoms' charges, and gives any maximum of the density on a bond between two like atoms of a non-metal or metalloid to those atoms.", "Electrons between the atoms, as in an electride, count as an atom's unless the density has a maximum there.", "The values leave out spin–orbit coupling."], "values": {"mean_charges_e": {"Ba": 1.07, "Pt": -1.82, "Au": -1.49}, "mean_basin_volumes_Å3": {"Ba": 38.3, "Pt": 46.5, "Au": 49.5}}, "structure": {"cell": {"a": 8.054, "c": 22.638}, "sites": [["Ba", "6f", 0.3034, 0, 0.25], ["Ba", "12g", 0.0095, 0.3324, 0.5855], ["Pt", "4c", 0, 0, 0.1601], ["Au", "4d", "1/3", "2/3", 0.1724], ["Au", "4d", "1/3", "2/3", 0.496]], "relaxed_in": "r²SCAN", "starting_structure": "a calculated one from the Alexandria database"}, "ground_state": {"method": "r²SCAN", "program": "our DFT code", "energy_above_hull_meV_per_atom": 25, "magnetic_order": "none"}, "run_times": {"this_property": ["Our DFT code, r²SCAN single point with Bader charges (30 atoms, 72 k-points): 21 s on 16 vCPUs (AMD EPYC)."]}}